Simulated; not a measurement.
{"formula": "Na2PtH6", "space_group": "Fm-3m", "property": "point defect", "of": {"defect": "Cd on Na's site"}, "method": {"name": "HSE06 supercell at one k-point, with the atoms held where r²SCAN left them after a search in PBEsol, and corrected for its size", "program": "VASP 6.6.1, with our DFT code for the band gap and the permittivities, and pydefect 0.10.1 for the correction"}, "notes": ["Charges from +1 to −1 were calculated, in a supercell of 72 atoms whose images lie 10.3 Å apart. There, at one mean-value k-point, away from Γ, VASP relaxed eleven defect structures with PBEsol, and then, with r²SCAN, the best at each charge that the defect held. A relaxation stops, often at its first step in the second functional, once it is predicted to gain under 4 meV more in the first or 8 meV in the second, and that gain is counted. One that runs out of steps may have up to 50 meV left. The size correction (after Kumagai and Oba) uses a static permittivity of 6.6.", "Only the nearest neighbours are listed, so longer bonds may be left out.", "In such a compound of Pt, HSE06's gap may be too wide as well as too narrow, and the levels' depths err with it.", "The remaining notes are on the crystal's structure and ground state.", "The gap in r²SCAN is typically 20 to 30% too narrow, by our tests.", "With spin–orbit coupling a gap in r²SCAN is usually too narrow, so it needn't be nearer the real one than the gap without."], "caution": "Some of these results are doubtful; see the notes after them.", "values": {"host_band_gap_eV": 4.61, "stable_charges": [1, 0], "further_charges_may_be_stable": true, "transition_levels": [{"charges": "+1/0", "above_valence_band_eV": null, "below_conduction_band_eV": null}]}, "structure": {"cell": {"a": 7.266}, "sites": [["Na", "8c", 0.25, 0.25, 0.25], ["Pt", "4a", 0, 0, 0], ["H", "24e", 0.2251, 0, 0]], "relaxed_in": "r²SCAN", "starting_structure": "a calculated one from the Materials Project"}, "ground_state": {"method": "r²SCAN", "program": "our DFT code", "energy_above_hull_meV_per_atom": 0, "magnetic_order": "none"}, "notes_on_the_results": {"notes": ["VASP then ran HSE06 on two of the defect's structures and on the perfect cell, with the atoms held. Those are the states that were stable in r²SCAN or might become so, and the hybrid hasn't tested any other charge. The valence-band top is the perfect cell's highest level, moved by r²SCAN's step from its k-point to the true top, and the gap of 4.6 eV is HSE06's by our DFT code. These values leave out spin–orbit coupling, which narrows the ground state's gap by 0.15 eV.", "As the Fermi level rises through the gap, the defect's charge goes from +1 to 0. (+1/0) isn't settled: at a charge of 0, the study in r²SCAN, with self-interaction taken out, traps its electron, and the hybrid binds it less than that study does, and by under 0.6 eV if at all, on a structure from that study. It isn't known whether the defect can turn negative.", "Counting from the valence-band top, the study from r²SCAN's energies, in the same gap, has (+1/0) at 3.65 eV. That study's energy at a charge of 0 isn't plain r²SCAN's, whose self-interaction tends to spread a carrier. The trapped electron's energy is taken from its orbital, as calculated in the same structure without that carrier.", "At a charge of +1, it has 12 H at 2.49 to 2.54 Å and 4 Pt at 2.99 Å, where Na had 12 H at 2.58 Å and 4 Pt at 3.15 Å.", "With self-interaction taken out, the study in r²SCAN traps an electron 0.96 eV from the conduction-band bottom, at a charge of 0. Methods can differ by half an eV or more on such a carrier, even on one structure.", "These further numbers aren't settled. A state at a charge of 0 isn't counted, since a carrier is bound less than in r²SCAN with its self-interaction taken out. If it is counted, then by HSE06's own states, at +1 and 0, (+1/0) lies 0.29 eV below the conduction-band bottom.", "No starting structure put a second electron into the first one's distortion, so a state with two may lie lower than any here, which would deepen its level or add one."], "on_the_method": {"known_error": "Twenty donors' levels were 0.13 eV from measured ones on average, but the eight deeper than 0.1 eV were 0.3 off and the worst 1.2."}}, "run_times": {"this_property": ["Our DFT code, r²SCAN single point (9 atoms, 5×5×5 k-mesh): 3 s on 4 vCPUs (Intel Xeon 6975P-C).", "Our DFT code, HSE06 single point with band energies (9 atoms, 4×4×4 k-mesh, bands at 1 k-point): 6 s on 16 vCPUs (Intel Xeon).", "Our DFT code, r²SCAN single point with band energies (9 atoms, 6×6×6 k-mesh, bands at 4 k-points): 5 s on 4 vCPUs (Intel Xeon).", "Our DFT code, r²SCAN DFPT Γ-point phonons, permittivity and Born charges with their ground state (9 atoms, 5×5×5 k-mesh, further k-points of its own for the field's response): 14 s on 4 vCPUs (Intel Xeon).", "pydefect, finite-size charge corrections, 15 runs: 2 to 3 s each on 4 vCPUs (AMD EPYC), summing to 42 s.", "Its runs, timed or not, include those on the perfect crystal, and the semilocal search for the defect's structures."]}}